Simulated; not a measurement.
{"formula": "YPd7Zn5", "space_group": "Imm2", "property": "optical response and colour of a metal", "method": {"name": "r²SCAN", "program": "dft", "known_error": "In our tests on 21 metals, its reflectance near 633 nm missed the measured one by 4 percentage points in the median, but by 19 to 28 in copper, TiN and AuAl₂, and in an earlier test by 38 in VN."}, "notes": ["The spectrum is that of independent particles, without local fields or spin–orbit coupling. The free electrons' damping isn't calculated, but taken as 0.1 eV. The transitions between bands are smeared by 0.1 eV, and their lifetimes, which would smooth peaks and dips, are left out.", "A reflectance is a flat surface's at normal incidence, and the colour is that of its mirror reflection in daylight. They and ε are means over polarisations. The film is free-standing and has that mean ε, and the sunlight is AM1.5G. The sphere is far smaller than the wavelength, and a value for a range is a mean over photon energy.", "The lowest plasmon is taken as the first energy at which ε₁ rises through zero with an ε₂ under 2, or under 5 if that zero is sharp."], "structure": {"cell": {"a": 5.199, "b": 8.774, "c": 8.73}, "sites": [["Y", "2a", 0, 0, 0], ["Pd", "2a", 0, 0, 0.3384], ["Pd", "2a", 0, 0, 0.6529], ["Pd", "2b", 0, 0.5, 0.7168], ["Pd", "4d", 0, 0.2934, 0.4844], ["Pd", "4d", 0, 0.3422, 0.9958], ["Zn", "2b", 0, 0.5, 0.2625], ["Zn", "8e", 0.2472, 0.2516, 0.7403]], "relaxed_in": "r²SCAN", "starting_structure": "a calculated one from the Alexandria database"}, "values": {"unscreened_plasma_energy_of_free_electrons_eV": 4.08, "least_unscreened_plasma_energy_over_polarisations_eV": 3.99, "polarisation_of_plasmon_and_onset": "none, as they are those of the mean ε", "lowest_plasmon_eV": null, "interband_onset_eV": null, "reflectance_percent": {"450 nm": 53, "550 nm": 57, "633 nm": 58, "650 nm": 59}, "permittivity_at_633_nm": {"ε1": -5.0, "ε2": 18}, "interband_ε2": {"0.5 eV": 130, "0.75 eV": 59, "1 eV": 39, "1.25 eV": 26, "1.5 eV": 21, "2 eV": 17, "3 eV": 13, "5 eV": 4.9}, "plasmonic_quality_−ε1/ε2_at_633_nm": 0.29, "colour_CIELAB": {"L*": 80, "a*": 0, "b*": 3, "C*": 3}, "sunlight_absorbed_by_an_opaque_piece_percent": 35, "daylight_through_a_10_nm_film_percent": 26, "width_of_hyperbolic_range_eV": 0.0, "absorption_of_a_small_sphere_in_water_um2_per_um3": {"400 to 700 nm": 18, "700 to 1350 nm": 5.0}, "mean_interband_ε2_from_800_to_2500_nm": 46}, "ground_state": {"method": "r²SCAN", "program": "dft", "energy_above_hull_meV_per_atom": 86, "magnetic_order": "none"}, "notes_on_the_results": {"notes": ["The free electrons' plasma energy is 4.08 eV (4.2 along a, 4.0 along b and 4.0 along c). The mean ε₁ first rises through zero at 6.82 eV, but with an ε₂ of 2.5 that is too damped to count as a plasmon. With such a loss a zero counts only if its width is under a fifth of its energy, and this one's width is 2.53 eV. The mean ε has no plasmon up to 24 eV.", "The mean ε₂ of the transitions between bands is already over 1 at 0.3 eV, the lowest energy that is looked at, so no onset is given.", "At 633 nm, depending on the polarisation, it reflects 56% along a, 56% along b and 61% along c, a contrast of 5 points.", "The absorption of a small sphere of it in water has no strong, clear peak between 0.5 and 5 eV, but rises to 110 μm² per μm³ by 5 eV. The sphere's plasmon needs ε₁ near −3.5 and a small ε₂.", "From 6.56 eV to 6.91 eV, ε₁ is negative for one polarisation and positive for another. But to count as hyperbolic it has to be larger in size than ε₂ in both, and no such range is 0.05 eV wide. Within that stretch it comes nearest at 6.83 eV, where ε is −0.28 + 2.4i along a, 0.26 + 2.5i along b and 0.08 + 2.7i along c."]}, "run_times": {"this_property": ["r²SCAN single point with independent-particle optics (13 atoms, 320 k-points, 80-point k-mesh for the optics, 202 bands, k·p interpolation between the k-points): 3.8 min on 4 vCPUs (Intel Xeon)."]}}